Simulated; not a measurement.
{"step": "RuCl2(CO)3* → RuCl2(CO)2* + CO*", "covered_by": "C2H5*, 4 in the cell, or 3.7 a nm²", "face": "RuAl(100)", "about": "Part of a network of reactions for the thermal atomic layer deposition of RuAl on itself. The slab was cut from the crystal at rev-vdW-DF2's lattice (a = 2.993 Å), and is 8.8 Å thick, with its lowest 57% of atoms held and Al outermost. In rev-vdW-DF2 it had the lowest surface energy of 8 endings of 5 low-index faces that aren't polar, each in its smallest cell, at chemical potentials midway between those of the film's equilibria with its two neighbouring solids. In rev-vdW-DF2's tests of this slab with Cl, CO and an adatom, a finer k-mesh than the energies' moved an energy of adsorption by up to 0.02 eV (0.9%), a wider cell (where the site was the same) by 0.02 eV (0.9%), and more held layers by 0.02 eV (1.2%), where the percentages are of those energies' mean size.", "method": "Plane-wave PAW DFT in our DFT code. rev-vdW-DF2 made the structures and vibrations, from starts that learned potentials proposed, and r²SCAN+rVV10, optB88-vdW and RPBE are single points on those structures. optB88-vdW is close kin to rev-vdW-DF2, so their agreement shows little. RPBE has no dispersion, so it binds large fragments too weakly, to the slab and to each other. A star marks what is adsorbed. Energies are electronic, with no zero-point energy unless they say so. PET-MAD ran with D3 dispersion. The slab is Al48Ru36, with its lowest 48 atoms held, in a cell of 1.07 nm² by 27.5 Å, with a dipole correction. Its k-mesh is 2×2 shifted for structures and 3×3 for energies, which are extrapolated from a Gaussian smearing of 0.2 eV. Each energy had a search for lower electronic states. rev-vdW-DF2's also tested for a magnet, and the other methods have spin only where it found one. In a bond or a structure the slab's atoms are marked (s) and the layer's (l), and z is from the slab's highest atom under the layer alone. Atoms count as bonded within 1.22 times the sum of their covalent radii plus 0.1 Å, and hollows of different stacking aren't told apart. Wavenumbers are with the slab held still, so by the reduced mass the stretch of a bond to one of its atoms is too low, by up to about half where that atom is much the lighter. The layer is held still too, so the stretch of a heavy atom's bond to one of its light atoms can be several times too low. The layer's copies are spectators, and whatever the equation names is added to them. Every structure has that same count, which stay whole on the slab but are arranged anew, and its energy is taken against the layer alone, as its own search arranged it, which needn't be the lowest way. What is added can squeeze the spectators into the rest of a small cell, which can cost more than on a wide face at this coverage. Only a metal atom that is added, bare or in a complex, may bond to spectators, and not if one of its ligands is their like. Any other bond to one counts as another species, and so as another step. Whether such a layer would form, or last at a process's temperature, isn't tested here. Each reactant and product is at its lowest found, in a cell of its own with the whole layer. But RuCl2(CO)3* was sought by landing the free molecule, so a lower form may lie behind a barrier. A path may pass through such a form, and the values still count from the given one.", "the_layer_alone_in_rev-vdW-DF2": {"copies_by_their_bonds": {"C to 1 Al": 4}}, "search": "The learned potential PET-MAD began 18 scans and 40 guesses with the bonds half made, tried tops in 64 further arrangements of the spectators, and refined the lowest. DFT tried 3 of its lowest paths, and a lower one may exist. Moves between sites, of the spectators too, are taken to be faster than the step.", "known_errors": ["Against 15 barriers of small molecules on Ru, Rh, Ir and NiAl, derived from measurements (three are those of functionals that match molecular beams, one of them RPBE), the mean absolute error was 0.41 eV (46% of the mean size) in rev-vdW-DF2, 0.50 (55%) in r²SCAN+rVV10, 0.35 (39%) in optB88-vdW and 0.16 (18%) in RPBE. On average rev-vdW-DF2 put the 7 from the gas 0.56 eV (77%) too low, the 5 splittings on the surface 0.29 eV (31%) too low and the 3 recombinations 0.28 eV (22%) too high. In rev-vdW-DF2, 29 differences between them of over 0.2 eV (0.87 on average) were 58% off, and 86% had the right sign. So rev-vdW-DF2 missed our pass mark (0.2 eV and 25%, with differences under 50% off and 85% right in sign). RPBE met it. Trends between faces are barely tested. No measured case had a halogen, a precursor or a large ligand, or was on Mo or a silicide.", "In all 26 whole reactions that were checked against tabulated enthalpies (of metal halides, carbonyls and RuO₄), all four methods put the way from the gaseous precursor to the film too far uphill, by a mean 1.6 to 1.9 eV a molecule (47% to 57% of the mean size). Their spread doesn't show this error, and how it's shared among the steps is unknown.", "That check is of clean faces. Among spectators only two values were checked, water's binding among O on Ru and CO's barrier to burning among O on Rh (with 0.44 of a layer, against the measured 0.5), and the mean absolute error was 0.18 eV (20% of the mean size) in rev-vdW-DF2, 0.33 (37%) in r²SCAN+rVV10, 0.18 (21%) in optB88-vdW and 0.27 (30%) in RPBE. These are too few for a pass.", "A lower arrangement may exist. A fragment that is no step's reactant has seldom had such a start.", "Of 161 random states and tops on covered faces, a search twice as long from another seed found one lower by over 0.1 eV for 29 (18%), by 1.12 eV at most, and only a higher one for 25. It found one for 1 of the 2 that had none.", "In 14 random cases with no spin in the narrower cells, VASP's r²SCAN+rVV10 gave the saddles' heights over their two ends within 0.008 eV of this program's on average (1.0% of their mean size), and 0.04 eV at worst."], "outcome": "The top is a saddle that was converged on DFT's forces, with a negative curvature along its mode. DFT relaxations from its two sides gave the structures before and after it. Those could stop at 0.05 eV/Å, so either may be a shelf and no true minimum.", "top_above_the_reactants_eV": {"covered": {"rev-vdW-DF2": 0.88, "r²SCAN+rVV10": 0.82, "optB88-vdW": 1.03, "RPBE": 1.25, "range": "0.43 eV, 43% of their mean size (0.21 eV without RPBE)"}, "clean": {"rev-vdW-DF2": 0.72, "r²SCAN+rVV10": 0.67, "optB88-vdW": 0.82, "RPBE": 1.06}}, "top_above_the_free_molecule_eV": {"covered": {"rev-vdW-DF2": -2.61, "r²SCAN+rVV10": -2.89, "optB88-vdW": -2.7, "RPBE": -0.02, "range": "2.87 eV, 140% of their mean size (0.28 eV without RPBE)", "signs": "too near zero to tell"}, "clean": {"rev-vdW-DF2": -3.74, "r²SCAN+rVV10": -3.91, "optB88-vdW": -3.79, "RPBE": -2.18}}, "rise_of_the_top_from_the_clean_face_eV": {"rev-vdW-DF2": 1.13, "r²SCAN+rVV10": 1.02, "optB88-vdW": 1.09, "RPBE": 2.16, "range": "1.14 eV, 84% of their mean size (0.11 eV without RPBE)", "signs": "agree"}, "entrance": "PET-MAD pressed the molecule through the layer onto the slab and lifted it off in several ways, and DFT relaxed only the highest point of the lowest one or two, with the height of its centre held and springs that keep its bonds from stretching far, which can raise it. A point whose layer then moved by over 0.8 Å is passed over, so the easiest way in may be lower. It lay 6.0 Å from the slab, and at -0.29 eV against the free molecule in rev-vdW-DF2. So no clear barrier over the gas was seen, but the potential may hide one further in. The layer moved by up to 0.3 Å in that relaxation, so a point further in may lie higher.", "rates": {"about": "By transition-state theory, at kT/h over the highest in free energy of the top and the two sides, with no tunnelling, diffusion or count of equivalent paths. Where two fragments meet, a constant is per site, and is to be multiplied by both coverages. The adsorbate's atoms vibrate harmonically on a rigid slab, with imaginary modes and those under 50 cm⁻¹ raised to that, which understates the entropy of what is loosely bound. They leave out the layer's own vibrations and the entropy of its arrangements. The products apart have no energy here, so no rise to them is counted.", "°C": [200, 300, 400], "forward": {"rev-vdW-DF2_zero_point_change_to_the_top_eV": -0.03, "rev-vdW-DF2_prefactor_over_the_top_at_300_°C_per_s": "5.1e+11", "log10_rate_constant_per_s": {"rev-vdW-DF2": [2.7, 4.2, 5.3], "r²SCAN+rVV10": [3.3, 4.8, 5.8], "optB88-vdW": [1.1, 3.0, 4.3], "RPBE": [-1.2, 1.0, 2.6], "range": [4.5, 3.8, 3.2], "range_without_RPBE": [2.2, 1.8, 1.5]}}, "from_the_gas": {"about": "Of an ideal gas that is trapped at every collision, and then either leaves or takes this step, on 15 sites a nm². It assumes a free way to where the path begins, which may be a ready hole in the layer, so the real chance may be orders of magnitude lower.", "collisions_per_site_and_s_at_10_Pa": [5000.0, 4600.0, 4200.0], "log10_chance_per_collision_if_the_way_in_is_free": {"rev-vdW-DF2": [0.0, 0.0, 0.0], "r²SCAN+rVV10": [0.0, 0.0, 0.0], "optB88-vdW": [0.0, 0.0, 0.0], "RPBE": [-7.7, -7.6, -7.6], "range": [7.7, 7.6, 7.6], "range_without_RPBE": [0.0, 0.0, 0.0]}}}, "in_rev-vdW-DF2": {"apart": {"RuCl2(CO)3*": "Ru to 1 Al; O to 1 Al; Cl to 1 Al (×2)"}, "along_the_path": {"before": {"eV_against_the_top_on_the_structures_mesh": -0.16, "parting_Ru1–C2_Å": 2.13, "bonded": "Ru to 2 Al; C to 2 Al and 1 Ru; O to 1 Al; Cl to 1 Al (×2)"}, "top": {"eV_against_the_top_on_the_structures_mesh": 0.0, "parting_Ru1–C2_Å": 2.66, "bonded": "Ru to 3 Al; C to 2 Al and 1 Ru; O to 1 Al; Cl to 1 Al (×2)"}, "after": {"eV_against_the_top_on_the_structures_mesh": -0.24, "parting_Ru1–C2_Å": 3.43, "bonded": "Ru to 3 Al; C to 3 Al and 1 Ru; O to 1 Al; Cl to 1 Al (×2)"}}, "at_the_top": {"bonds_to_the_slab_Å": {"Ru1–Al(s)": [2.51, 2.95, 3.08], "C2–Ru(s)": [1.93], "C2–Al(s)": [2.15, 2.21], "O3–Al(s)": [1.96], "Cl8–Al(s)": [2.28], "Cl9–Al(s)": [2.25]}, "own_bonds_Å": {"C2–O3": 1.27, "Ru1–C4": 1.89, "C4–O5": 1.15, "Ru1–C6": 1.84, "C6–O7": 1.17, "Ru1–Cl8": 2.62, "Ru1–Cl9": 2.52}, "bader_charge_e": -2.84, "bader_charges_e": {"Ru1": 0.26, "C2": 0.08, "O3": -1.25, "C4": 0.97, "O5": -1.09, "C6": 0.76, "O7": -1.13, "Cl8": -0.73, "Cl9": -0.71}, "work_function_eV": {"the_layer_alone": 4.12, "with_it": 4.85}, "wavenumbers_cm-1": "53i 53 76 96 103 109 135 147 156 168 220 230 241 261 276 367 394 418 425 463 478 511 547 558 1333 1895 2007", "to_the_nearest_spectators_Å": ["O3–H(l) 2.23", "O3–H(l) 2.37", "Cl8–H(l) 2.43"], "structure_Å": "Ru1 0.00 0.00 1.71; C2 -1.92 1.47 0.62; O3 -2.34 2.35 1.43; C4 -0.53 0.78 3.35; O5 -0.85 1.35 4.30; C6 1.59 0.85 2.06; O7 2.55 1.35 2.51; Cl8 1.03 -2.37 2.10; Cl9 -2.11 -1.34 2.07; Al(s) -1.93 -1.19 -0.17; Al(s) 0.05 1.60 -0.22; Al(s) 2.30 -0.13 -0.33; Ru(s) -2.26 1.08 -1.25; Al(s) -2.75 3.35 -0.21; Al(s) 0.69 -2.64 -0.14; H(l) -1.09 4.04 2.19; H(l) -3.62 1.77 3.33; H(l) -0.29 -4.40 2.33"}}, "notes": ["RuCl2(CO)3* is bound differently on the clean face (Ru to 1 Al; O to 1 Al; Cl to 1 Al (×2)), so the two faces' values are of unlike states."], "doubts": ["Some of these results are doubtful; see the notes after them."], "notes_on_the_results": {"doubts": ["In rev-vdW-DF2 2 of 5 starts of RuCl2(CO)3* on the clean face didn't stay as they were. The lowest of those became Ru(CO)3* + 2 Cl*, 1.53 eV below the given state, which may be short-lived.", "On PET-MAD 28 of 112 starts of RuCl2(CO)3* on the clean face broke up, so it may split as it lands. Its state is only the lowest that stayed whole."]}, "run_times": ["a search for a fragment's layers with the learned potential PET-MAD (168 atoms): 5,379 s on 16 vCPUs (AMD EPYC).", "anneals by molecular dynamics, and relaxations with a learned potential, and not DFT (112 atoms): 123 s on one shared H100.", "relaxations with a learned potential, and not DFT (112 atoms): 1 s on one shared H100.", "rev-vdW-DF2 relaxation of a slab in our DFT code, 5 runs (112 atoms): 76 to 137 s each on 16 vCPUs (AMD EPYC).", "rev-vdW-DF2 single point on a slab in our DFT code, with a search for lower electronic states, 3 runs (112 to 121 atoms): 54 to 382 s each on 16 vCPUs (AMD EPYC, Intel Xeon).", "a search for a fragment's poses with the learned potential PET-MAD (93 atoms): 1,838 s on 16 vCPUs (Intel Xeon).", "a search for a step's saddles with the learned potential PET-MAD, 2 runs (93 to 121 atoms): 840 to 3,458 s each on 16 vCPUs (AMD EPYC, Intel Xeon).", "a search for a fragment's poses among spectators with the learned potential PET-MAD (121 atoms): 2,194 s on 16 vCPUs (Intel Xeon).", "rev-vdW-DF2 search for a saddle and its ends in our DFT code, with the learned potential PET-MAD choosing the steps (121 atoms): 602 s on 16 vCPUs (AMD EPYC).", "r²SCAN+rVV10 single point on a slab in our DFT code, with a search for lower electronic states, 2 runs (112 to 121 atoms): 150 to 216 s each on 16 vCPUs (AMD EPYC).", "optB88-vdW single point on a slab in our DFT code, with a search for lower electronic states, 2 runs (112 to 121 atoms): 67 to 90 s each on 16 vCPUs (AMD EPYC, Intel Xeon).", "RPBE single point on a slab in our DFT code, with a search for lower electronic states, 2 runs (112 to 121 atoms): 40 to 105 s each on 16 vCPUs (AMD EPYC, Intel Xeon).", "rev-vdW-DF2 force constants of an adsorbate by finite differences in our DFT code, 2 runs (121 atoms): 440 to 457 s each on 16 vCPUs (AMD EPYC)."]}